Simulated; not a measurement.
{"step": "Mo((CH3)3CN)2(N(CH3)2)2* → Mo((CH3)3CN)2(CH3NCH2)(N(CH3)2)* + H*", "face": "Mo(111)", "about": "Part of a network of reactions for the thermal atomic layer deposition of Mo on itself. The slab was cut from the crystal at rev-vdW-DF2's lattice (a = 3.149 Å), and is 9.7 Å thick, with its lowest 50% of atoms held. In rev-vdW-DF2 its surface energy is 8% above that of the lowest face that was tried, (110). In rev-vdW-DF2's tests of this slab with Cl, CO and an adatom, a finer k-mesh than the energies' moved an energy of adsorption by up to 0.03 eV (1.5%), a wider cell (where the site was the same) by 0.010 eV (0.6%), and more held layers by 0.06 eV (3.7%), where the percentages are of those energies' mean size.", "method": "Plane-wave PAW DFT in our DFT code. rev-vdW-DF2 made the structures and vibrations, from starts that learned potentials proposed, and r²SCAN+rVV10, optB88-vdW and RPBE are single points on those structures. optB88-vdW is close kin to rev-vdW-DF2, so their agreement shows little, and RPBE has no dispersion, so it binds large fragments too weakly. A star marks what is adsorbed. Each fragment is alone in its cell on a clean face, where a film that grows is crowded and rough. Energies are electronic, with no zero-point energy unless they say so. The slab is Mo108, with its lowest 54 atoms held, in a cell of 1.55 nm² by 27.5 Å, with a dipole correction. Its k-mesh is 2×2 shifted for structures and 2×2 shifted for energies, which are extrapolated from a Gaussian smearing of 0.2 eV. Each energy had a search for lower electronic states. rev-vdW-DF2's also tested for a magnet, and the other methods have spin only where it found one. Wavenumbers are with the slab held still, so by the reduced mass the stretch of a bond to one of its atoms is too low, by up to about half where that atom is much the lighter. Reactants and products are each at their lowest found, and apart, from runs that aren't among those timed here. For a metal complex that any cycle doses, a whole silane, H2, O2, O3 and N2O, that is only among the forms in which it lands from the gas. Free molecules and solids were relaxed in rev-vdW-DF2 too, in cells and meshes of their own, and each method has one cutoff for them and the slab. Atoms count as bonded within 1.22 times the sum of their covalent radii plus 0.1 Å, and hollows of different stacking aren't told apart.", "search": "The learned potential PET-MAD began 18 scans and 40 guesses with the bonds half made, and refined the lowest, which it also tried at 24 other places. Another learned potential climbed from 32 copies of the lowest tops. DFT tried 1 of the lowest paths, and a lower one may exist. Moves between sites and conformers are taken to be faster than the step. One calculator jumped between all these structures, which is the likely cause of any warning on its trajectory's energy.", "known_errors": ["Against 15 barriers of small molecules on Ru, Rh, Ir and NiAl, derived from measurements (three are those of functionals that match molecular beams, one of them RPBE), the mean absolute error was 0.41 eV (46% of the mean size) in rev-vdW-DF2, 0.50 (55%) in r²SCAN+rVV10, 0.35 (39%) in optB88-vdW and 0.16 (18%) in RPBE. On average rev-vdW-DF2 put the 7 from the gas 0.56 eV (77%) too low, the 5 splittings on the surface 0.29 eV (31%) too low and the 3 recombinations 0.28 eV (22%) too high. In rev-vdW-DF2, 29 differences between them of over 0.2 eV (0.87 on average) were 58% off, and 86% had the right sign. So rev-vdW-DF2 missed our pass mark (0.2 eV and 25%, with differences under 50% off and 85% right in sign). RPBE met it. Trends between faces are barely tested. No measured case had a halogen, a precursor or a large ligand, or was on Mo or a silicide.", "In all 26 whole reactions that were checked against tabulated enthalpies (of metal halides, carbonyls and RuO₄), all four methods put the way from the gaseous precursor to the film too far uphill, by a mean 1.6 to 1.9 eV a molecule (47% to 57% of the mean size). Their spread doesn't show this error, and how it's shared among the steps is unknown.", "A random 162 steps were searched again on PET-MAD alone, about three times as hard and from another seed. In rev-vdW-DF2 its top was over 0.1 eV lower (about 14% of a typical barrier) in 24, and that much higher in 11. Only 10 of the lower ones were converged saddles that lead to the products, and those were at most 0.5 eV lower.", "As a test of the program alone, VASP made r²SCAN+rVV10 single points on the same structures for 1099 steps of smaller fragments without spin. Its barriers differed from our DFT code's by a mean 0.004 eV (0.6% of their mean size), and by at most 0.03."], "outcome": "The top is a saddle that was converged on DFT's forces, with a negative curvature along its mode. DFT relaxations from its two sides gave the structures before and after it. Those could stop at 0.05 eV/Å, so either may be a shelf and no true minimum.", "top_above_the_reactants_eV": {"rev-vdW-DF2": 0.12, "r²SCAN+rVV10": 0.13, "optB88-vdW": 0.18, "RPBE": 0.14, "range": "0.06 eV, 42% of their mean size (0.06 eV without RPBE)"}, "top_above_the_free_molecule_eV": {"rev-vdW-DF2": -4.65, "r²SCAN+rVV10": -5.46, "optB88-vdW": -4.51, "RPBE": -0.2, "range": "5.26 eV, 142% of their mean size (0.95 eV without RPBE)", "signs": "agree"}, "reaction_energy_eV": {"rev-vdW-DF2": -0.84, "r²SCAN+rVV10": -0.9, "optB88-vdW": -0.79, "RPBE": -0.71, "range": "0.19 eV, 23% of their mean size (0.11 eV without RPBE)", "signs": "agree"}, "rates": {"about": "By transition-state theory, at kT/h over the highest in free energy of the top and the two sides, with no tunnelling, diffusion or count of equivalent paths. Where two fragments meet, a constant is per site, and is to be multiplied by both coverages. The adsorbate's atoms vibrate harmonically on a rigid slab, with imaginary modes and those under 50 cm⁻¹ raised to that, which understates the entropy of what is loosely bound.", "°C": [200, 300, 400], "forward": {"rev-vdW-DF2_zero_point_change_to_the_top_eV": -0.12, "rev-vdW-DF2_prefactor_over_the_top_at_300_°C_per_s": "3.1e+12", "log10_rate_constant_per_s": {"rev-vdW-DF2": [12.4, 12.5, 12.5], "r²SCAN+rVV10": [12.3, 12.4, 12.5], "optB88-vdW": [11.9, 12.0, 12.1], "RPBE": [12.2, 12.3, 12.4], "range": [0.5, 0.5, 0.4], "range_without_RPBE": [0.5, 0.5, 0.4]}}, "backward": {"rev-vdW-DF2_zero_point_change_to_the_top_eV": 0.06, "rev-vdW-DF2_prefactor_over_the_top_at_300_°C_per_s": "3.8e+12", "log10_rate_constant_per_s": {"rev-vdW-DF2": [1.8, 3.7, 5.0], "r²SCAN+rVV10": [1.0, 3.0, 4.4], "optB88-vdW": [1.7, 3.6, 4.9], "RPBE": [2.9, 4.6, 5.8], "range": [1.9, 1.6, 1.4], "range_without_RPBE": [0.8, 0.7, 0.6]}}, "from_the_gas": {"about": "Of an ideal gas that is trapped at every collision, and then either leaves or takes this step, on 15 sites a nm².", "collisions_per_site_and_s_at_10_Pa": [4500.0, 4100.0, 3700.0], "log10_chance_per_collision": {"rev-vdW-DF2": [0.0, 0.0, 0.0], "r²SCAN+rVV10": [0.0, 0.0, 0.0], "optB88-vdW": [0.0, 0.0, 0.0], "RPBE": [-8.1, -8.7, -9.1], "range": [8.1, 8.7, 9.1], "range_without_RPBE": [0.0, 0.0, 0.0]}}}, "in_rev-vdW-DF2": {"apart": {"Mo((CH3)3CN)2(N(CH3)2)2*": "Mo to 7 Mo; N to 2 Mo (×2); C to 1 Mo (×2); H to 1 Mo (×2); N to 1 Mo (×2)", "Mo((CH3)3CN)2(CH3NCH2)(N(CH3)2)*": "Mo to 7 Mo; C to 2 Mo; N to 1 Mo (×2); N to 2 Mo (×2); C to 1 Mo (×2); H to 1 Mo (×2)", "H*": "H to 2 Mo"}, "along_the_path": {"before": {"eV_against_the_top_on_the_structures_mesh": -0.1, "parting_C30–H32_Å": 1.19, "bonded": "Mo to 7 Mo; C to 1 Mo (×2); H to 1 Mo (×2); N to 2 Mo (×2); N to 1 Mo (×2)"}, "top": {"eV_against_the_top_on_the_structures_mesh": 0.0, "parting_C30–H32_Å": 1.47, "bonded": "Mo to 7 Mo; C to 1 Mo (×2); H to 1 Mo (×2); N to 2 Mo (×2); N to 1 Mo (×2)"}, "after": {"eV_against_the_top_on_the_structures_mesh": -0.38, "parting_C30–H32_Å": 2.29, "bonded": "Mo to 7 Mo; C to 1 Mo (×2); H to 1 Mo; N to 2 Mo (×2); H to 3 Mo; N to 1 Mo (×2)"}}, "at_the_top": {"bonds_to_the_slab_Å": {"Mo1–Mo(s)": [2.69, 2.74, 2.85, 3.0, 3.06, 3.22, 3.36], "C7–Mo(s)": [2.59], "H10–Mo(s)": [2.13], "N15–Mo(s)": [2.11, 2.12], "N29–Mo(s)": [2.12, 2.13], "C30–Mo(s)": [2.25], "H32–Mo(s)": [1.84], "N34–Mo(s)": [2.23], "N43–Mo(s)": [2.15]}, "own_bonds_Å": {"C2–C6": 1.54, "C6–C7": 1.53, "C6–C11": 1.54, "Mo1–N15": 2.15, "C6–N15": 1.51, "C16–C20": 1.56, "C20–C21": 1.54, "C20–C25": 1.54, "Mo1–N29": 2.21, "C20–N29": 1.51, "Mo1–N34": 2.17, "C30–N34": 1.42, "N34–C35": 1.48, "Mo1–N43": 2.36, "C39–N43": 1.48, "N43–C44": 1.48}, "bader_charge_e": -2.13, "bader_charges_e": {"Mo1": 1.05, "C2": -0.01, "C6": 0.34, "C7": -0.07, "C11": 0.02, "N15": -1.16, "C16": -0.08, "C20": 0.33, "C21": 0.02, "C25": -0.01, "N29": -1.19, "C30": 0.19, "N34": -1.09, "C35": 0.32, "C39": 0.28, "N43": -1.09, "C44": 0.27}, "work_function_eV": {"clean": 4.27, "with_it": 3.1}, "d_band_centre_of_the_bonded_atoms_when_clean_eV": -0.16, "largest_move_of_a_slab_atom_Å": 0.25, "wavenumbers_cm-1": "791i 56 83 92 98 111 129 134 136 143 153 159 166 169 178 187 197 205 209 231 234 238 244 251 267 272 279 284 296 303 310 323 333 366 379 403 412 416 424 433 479 485 488 495 498 515 522 531 559 601 750 762 836 843 852 876 876 884 894 910 928 943 949 970 979 989 992 1017 1038 1055 1084 1089 1092 1110 1119 1123 1144 1164 1173 1178 1181 1189 1194 1281 1295 1329 1335 1353 1359 1363 1377 1392 1397 1401 1405 1409 1417 1420 1422 1424 1430 1433 1436 1440 1444 1445 1453 1464 1467 1480 1508 1574 2619 2675 2821 2830 2855 2858 2860 2884 2893 2901 2913 2917 2949 2952 2954 2960 2966 2974 2975 2980 3018 3028 3031 3049 3064 3072 3076 3089 3100", "structure_Å": "Mo1 0.00 0.00 1.30; C2 -2.52 2.93 2.91; H3 -2.75 3.73 3.64; H4 -3.07 3.15 1.97; H5 -2.89 1.99 3.33; C6 -1.00 2.87 2.65; C7 -0.58 4.33 2.42; H8 0.49 4.43 2.15; H9 -0.71 4.93 3.33; H10 -1.29 4.79 1.68; C11 -0.32 2.38 3.94; H12 -0.84 2.82 4.81; H13 -0.38 1.28 4.03; H14 0.73 2.67 4.00; N15 -0.71 2.02 1.43; C16 -3.41 -2.52 2.53; H17 -4.51 -2.63 2.55; H18 -3.05 -3.12 3.38; H19 -2.98 -3.03 1.63; C20 -2.99 -1.02 2.57; C21 -2.30 -0.71 3.91; H22 -2.85 -1.18 4.74; H23 -2.27 0.37 4.10; H24 -1.26 -1.08 3.94; C25 -4.30 -0.22 2.54; H26 -4.88 -0.41 3.46; H27 -4.92 -0.52 1.67; H28 -4.13 0.86 2.45; N29 -2.11 -0.66 1.40; C30 2.24 2.18 2.14; H31 1.53 2.98 1.93; H32 3.23 2.45 1.08; H33 2.98 2.46 2.91; N34 1.71 0.87 2.30; C35 2.30 0.23 3.50; H36 3.34 -0.10 3.32; H37 2.31 0.95 4.33; H38 1.70 -0.62 3.81; C39 -0.08 -3.00 2.92; H40 0.28 -4.04 2.85; H41 -1.13 -2.98 2.63; H42 0.00 -2.69 3.98; N43 0.73 -2.12 2.04; C44 2.13 -2.47 2.34; H45 2.82 -1.76 1.84; H46 2.34 -2.44 3.43; H47 2.35 -3.49 1.99; Mo(s) 0.04 -0.12 -1.44; Mo(s) 2.26 -1.45 -0.73; Mo(s) 0.01 2.46 -0.52; Mo(s) -2.20 -1.43 -0.57; Mo(s) 0.07 -2.76 0.10; Mo(s) -2.20 1.12 0.23; Mo(s) 2.39 1.07 0.19; Mo(s) 0.02 5.17 0.05"}}, "notes": ["Whatever has over nine atoms other than H is in a wider cell than the rest. Each energy is taken against its own cell's clean slab."], "run_times": ["a search for a fragment's poses with the learned potential PET-MAD (155 atoms): 8,949 s on 16 vCPUs (Intel Xeon).", "a search for a step's saddles with the learned potential PET-MAD (155 atoms): 1,658 s on 16 vCPUs (Intel Xeon).", "rev-vdW-DF2 search for a saddle and its ends in our DFT code, with the learned potential PET-MAD choosing the steps (155 atoms): 3,467 s on 16 vCPUs (Intel Xeon).", "rev-vdW-DF2 relaxation of a slab in our DFT code (108 atoms): 110 s on 16 vCPUs (AMD EPYC).", "rev-vdW-DF2 single point on a slab in our DFT code, with a search for lower electronic states, 3 runs (108 to 155 atoms): 54 to 764 s each on 16 vCPUs (AMD EPYC).", "r²SCAN+rVV10 single point on a slab in our DFT code, with a search for lower electronic states, 2 runs (108 to 155 atoms): 330 to 424 s each on 16 vCPUs (Intel Xeon).", "optB88-vdW single point on a slab in our DFT code, with a search for lower electronic states, 2 runs (108 to 155 atoms): 64 to 111 s each on 16 vCPUs (AMD EPYC, Intel Xeon).", "RPBE single point on a slab in our DFT code, with a search for lower electronic states, 2 runs (108 to 155 atoms): 70 to 106 s each on 16 vCPUs (AMD EPYC).", "searches for saddles and their ends with a learned potential, and not DFT (155 atoms): 23 s on one shared H100.", "rev-vdW-DF2 force constants of an adsorbate by finite differences in our DFT code, 8 runs (155 atoms): 1,379 to 2,132 s each on 16 vCPUs (AMD EPYC, Intel Xeon)."]}